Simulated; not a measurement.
{"formula": "Y5BiS4", "space_group": "C2/m", "property": "orbital make-up of the electronic states", "method": {"name": "r²SCAN, with Löwdin's projections of the states", "program": "our DFT code", "known_error": "In our tests on 61 crystals, our DFT code and VASP agreed within 0.05 eV on a centre and 1 point on a share nine times in ten, but another choice of orbitals often changes a share by 10 to 60% of itself, and typically moves a centre by 0.1 eV, or by 0.3 for an early metal's d and 0.7 for a metal's p."}, "notes": ["Our DFT code projects the states on free atoms' orbitals, made orthogonal by Löwdin's method, and our own script averages over energy, so counts and shares are approximate.", "A shell's centre is the mean energy of the middle 80% of its filled states, over all its element's atoms, and its marks are the means around their 10% and 90% points. Its count includes its share of the bonds, so a formally empty shell has one too.", "Energies are from the Fermi level, and states are counted down to −17 eV. A shell may have gaps between its marks, so its centre is a mean and needn't be a level. Weight in a distant band can pull a mark far out, and the centre too.", "Densities of states are of both spins, and are converged to about 5%, except beside narrow peaks and in dips. Those at the Fermi level are averaged over about 0.1 eV, so beside a steep edge they take in its tail.", "The rest of the states lies in shells that aren't named, such as most elements' outer s, or in no orbital, as between the atoms. Most metals' empty p shells aren't projected on, so their neighbours' counts and shares take in part of that weight.", "The d shell of Y is wide enough to take in part of the neighbours' states, so its weight in the filled states and at the Fermi level can be too high.", "These states are calculated without spin–orbit coupling, which would split Bi 6p."], "structure": {"cell": {"a": 13.299, "b": 4.019, "c": 9.903, "beta": 119.24}, "sites": [["Y", "2a", 0, 0, 0], ["Y", "4i", 0.2093, 0, 0.8193], ["Y", "4i", 0.3913, 0, 0.6191], ["Bi", "2c", 0, 0, 0.5], ["S", "4i", 0.2044, 0, 0.2921], ["S", "4i", 0.4056, 0, 0.1023]], "relaxed_in": "r²SCAN", "starting_structure": "a calculated one from the Alexandria database"}, "values": {"filled_shells": {"Y 4d": {"electrons_per_atom": 2.1, "centre_eV": null, "lower_mark_eV": null, "upper_mark_eV": -0.4}, "Bi 6s": {"electrons_per_atom": 1.5, "centre_eV": -11.6, "lower_mark_eV": -11.8, "upper_mark_eV": -10.8}, "Bi 6p": {"electrons_per_atom": 3.8, "centre_eV": -2.85, "lower_mark_eV": -4.7, "upper_mark_eV": -1.6}, "S 3p": {"electrons_per_atom": 4.7, "centre_eV": -5.48, "lower_mark_eV": -6.4, "upper_mark_eV": -4.6}}, "states_at_the_fermi_level_per_eV_per_atom": 0.45, "mean_states_per_eV_per_atom_in_ranges_from_the_fermi_level": {"−1.5 to 0 eV": 0.27, "−0.3 to 0 eV": 0.37, "0 to 0.3 eV": 0.47, "0 to 1.5 eV": 0.61}, "shares_at_the_fermi_level_percent": {"Y 4d": 82, "S 3p": 6, "Bi 6p": 3, "the rest": 8}, "states_at_the_fermi_level_per_eV_per_atom_of_its_element": {"Y 4d": 0.74, "Bi 6s": 0.007, "Bi 6p": 0.15, "S 3p": 0.068}}, "ground_state": {"method": "r²SCAN", "program": "our DFT code", "energy_above_hull_meV_per_atom": 68, "magnetic_order": "none"}, "notes_on_the_results": {"notes": ["Part of Y 4d lies far down, among the s bands, which pull its lower mark down to −10.8 eV, and can pull its centre too, which comes out at −3.81 eV, so neither is given as a value.", "Within 1.5 eV of the Fermi level the density of states, per eV and atom and averaged over about 0.1 eV, is highest (0.79) at +1.35 eV. Within 1.5 eV of the Fermi level it is lowest (0.14) at the lower end of that range."]}, "run_times": {"this_property": ["Our DFT code, r²SCAN single point with density of states (10 atoms, 10×10×10 k-mesh, 18×18×18 k-mesh for the density of states): 94 s on 16 vCPUs (AMD EPYC)."]}}